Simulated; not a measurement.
{"formula": "YPO4", "space_group": "I4_1/amd", "property": "point defect", "of": {"defect": "F on O's site"}, "method": {"name": "r²SCAN supercell at one k-point, searched from several starting structures in PBEsol, corrected for its size, and set against HSE06's band edges", "program": "VASP 6.6.1, with our DFT code for the band edges and the permittivity, and pydefect 0.10.1 for the correction", "known_error": "Twenty donors' levels were 0.15 eV from measured ones on average, but the seven deeper than 0.1 eV were 0.4 off and the worst 1.4; formation energies were 0.5 eV off for Schottky and Frenkel pairs, nearly all in halides, and a like calculation of neutral oxygen vacancies was 0.8 eV off."}, "notes": ["Charges from +1 to −1 were calculated, in a supercell of 72 atoms whose images lie 9.8 Å apart. There, at one mean-value k-point, away from Γ, VASP relaxed eleven defect structures with PBEsol, and then, with r²SCAN, the best at each charge that the defect held. A relaxation stops, often at its first step in the second functional, once it is predicted to gain under 4 meV more in the first or 8 meV in the second, and that gain is counted. One that runs out of steps may have up to 50 meV left. The size correction (after Kumagai and Oba) uses a static permittivity of 8.2 to 9.3 by axis.", "The remaining notes are on the crystal's structure and ground state.", "The gap in r²SCAN is typically 20 to 30% too narrow, by our tests."], "caution": "Some of these results are doubtful; see the notes after them.", "values": {"host_band_gap_eV": 7.82, "stable_charges": [1, -1], "transition_levels": [{"charges": "+1/-1", "above_valence_band_eV": 4.74, "below_conduction_band_eV": 3.08}], "formation_energy_with_fermi_level_at_valence_band_top_eV": {"+1": -2.47, "0": 2.57, "-1": 7.01}, "formation_energy_with_fermi_level_in_mid_gap_eV": 1.44, "growth_for_these_energies": {"favours_the_defect": "most", "chemical_potentials_from_elements_at_0_K_eV": {"F": -3.58, "O": -3.15}, "in_equilibrium_with": ["elemental P", "solid YF₃ from the Materials Project", "solid YP₃O₉ from the Materials Project"]}, "capture_of_a_carrier": {"charge_before": -1, "captures": "hole", "zero_phonon_line_eV": 4.43, "relaxation_energy_eV": 2.08, "mean_phonon_energy_meV": 69, "huang_rhys_factor": null, "classical_barrier_to_nonradiative_capture_eV": 0.67, "emission_peak_if_radiative_eV": 2.35, "emission_width_at_300_K_eV": 0.96}}, "structure": {"origin_choice": 2, "cell": {"a": 6.904, "c": 6.026}, "sites": [["Y", "4a", 0, 0.75, 0.125], ["P", "4b", 0, 0.25, 0.375], ["O", "16h", 0, 0.0754, 0.2157]], "relaxed_in": "r²SCAN", "starting_structure": "a measured one from the Crystallography Open Database"}, "ground_state": {"method": "r²SCAN", "program": "our DFT code", "energy_above_hull_meV_per_atom": 0, "magnetic_order": "none"}, "notes_on_the_results": {"notes": ["Aligned by the mean electrostatic potential, HSE06's valence-band top lies 0.83 eV below r²SCAN's, and its conduction-band bottom 0.38 eV above r²SCAN's, whose gap is 6.61 eV with the supercell's settings. Unless it is said below, a deep level stays put while those edges move, so its depth changes by that edge's shift.", "The level (+1/−1) takes more than one electron at once (negative U), and there the charge 0 lies 0.30 eV higher.", "At a charge of +1, it has 1 P at 1.64 Å, where O had 1 P at 1.54 Å and 1 Y at 2.31 Å (of which 1 Y is now 2.51 Å away). At a charge of −1, it has 2 Y at 2.15 to 2.20 Å and 1 O at 2.58 Å, where O had 1 P at 1.54 Å and 2 Y at 2.31 to 2.38 Å (of which 1 P is now 3.02 Å away), and lies 0.3 Å off the site, and one P atom has moved 1.2 Å away from the defect's site.", "At a charge of −1 the defect can capture a hole from the valence-band top, which frees 4.43 eV. The atoms then move, by 6.8 amu^½ Å in mass-weighted distance, and give 2.08 eV to phonons, so the emission peaks at 2.35 eV. Of that relaxation, 0.24 eV is the correction for the cell's size, mostly for the ions' polarisation beyond it. The motion and its forces are only those within the cell. By the forces that set off that motion, the phonons' mean energy is 69 meV, and so the Huang–Rhys factor is 30. That makes the band 0.89 eV wide at half its height in the cold, and 0.96 eV at 300 K. The two states' parabolas cross 0.67 eV up, which is the classical barrier to capture without light. Any error in HSE06's gap passes into these energies. This capture is at the level (0/−1), 4.43 eV above the valence-band top and 3.39 eV below the conduction-band bottom. That isn't among the levels above, since the state at a charge of 0 misses being stable by 0.30 eV where it comes nearest. In that state, with one unpaired electron and 45% of the atoms' spin on one P, it has 2 Y at 2.15 to 2.22 Å, 1 P at 2.28 Å and 1 O at 2.46 Å, where O had 1 P at 1.54 Å and 2 Y at 2.31 to 2.38 Å, and lies 0.6 Å off the site. Stiff modes rule the phonons' mean energy, and far softer ones the atoms' motion, so that Huang–Rhys factor can't be trusted. The hole is taken from its band's edge, though by this method it first traps itself in this crystal, by 0.53 eV, which would lower the zero-phonon line by as much. In our tests in GaN, this method's emission peaks were 0.15 to 0.9 eV too low.", "F₂ and O₂ are taken as no richer than at 1000 K and 1 bar, and all else is at 0 K. With the Fermi level less than 2.47 eV above the valence-band top, or less than 0.81 eV below the conduction-band bottom, its energy is below zero, so it would form until it had pushed the Fermi level back.", "Only the nearest neighbours are listed, so longer bonds may be left out. HSE06 often makes so wide a gap too narrow, by a few tenths of an eV or, in the widest, by over 2 eV, so levels may lie further from one edge or both than is given, and one just inside the true gap may be missed. The edges' error also passes into the formation energies of charged states, and of those with a shallow or localised carrier.", "The remaining notes are on the crystal's structure and ground state.", "Learned potentials relaxed some other structures of this formula and put them higher, and DFT didn't calculate them, so one may still be lower."]}, "run_times": {"this_property": ["Our DFT code, r²SCAN single point (12 atoms, 4×4×4 k-mesh): 6 s on 4 vCPUs (AMD EPYC).", "Our DFT code, HSE06 single point with band energies (12 atoms, 32 k-points, bands at 3 k-points): 19 s on 16 vCPUs (AMD EPYC).", "Our DFT code, r²SCAN single point with band energies (12 atoms, 5×5×5 k-mesh, bands at 4 k-points): 7 s on 4 vCPUs (AMD EPYC).", "Our DFT code, r²SCAN DFPT Γ-point phonons, permittivity and Born charges with their ground state (12 atoms, 4×4×4 k-mesh, further k-points of its own for the field's response): 24 s on 16 vCPUs (Intel Xeon).", "pydefect, finite-size charge corrections, 11 runs: 2 to 3 s each on 4 vCPUs (AMD EPYC), summing to 32 s.", "Its runs, timed or not, include those on the perfect crystal, and any on an element, but not those behind its hull of competing phases."]}}